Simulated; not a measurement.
{"material": "amorphous SiO₂/largely crystalline HfO₂ with an oxide layer of 50% Ho and 50% Lu", "family": "dipole layers between amorphous silica and largely crystalline hafnia", "design": {"dopant": "Lu", "codopant": "Ho", "share": 50}, "added_cations_1e14_per_cm2": {"Ho": 3.63, "Lu": 3.63}, "method": "Learned potentials made this structure. NEP89 quenched the two films, and PET-MAD relaxed them, and then, with every mass set to 25 u, melted the middle of the stack at 5000 K, held it at 3200 K for 4.5 ps, cooled it to 1400 K in 9 ps and then to 100 K, and relaxed it. r²SCAN in our DFT code at 500 eV (PAW, Γ point, dipole correction) then relaxed it for up to 12 steps, towards 0.12 eV/Å. Atoms tagged 0 stayed where the potentials put them, and those tagged 2 moved as one body. The undoped stacks' and crystalline oxides' values were calculated beforehand in our DFT code, with the same PAW files. A threshold shift is the vacuum step of a blank, which is the same stack with a layer of HfO₂, less this stack's. The learned potential is poor for open 4f shells, so it melted Y in place of Ho, and only the DFT relaxation tells the two apart. There Ho is trivalent, with its 4f electrons held in the core, so their levels are left out of the gap.", "check_against_measurements": "This method missed its check: for six elements, differences between mean shifts were 0.32 V off, where 0.25 was allowed and predicting no change gives 0.44. That supports a large change's direction, and not its size. The other quantities are unchecked. No measured shift was compared for Ho. No measured shift was compared for Lu.", "limits": "There is no silicon channel, gate metal or fixed charge, and the layer was put at the interface by hand. The potentials have no explicit long-range electrostatics. PET-MAD's energies favour large dipoles more than r²SCAN's do, so it probably exaggerates differences between layers. The slab's free faces can set its gap. The melt's height is fixed by an assumed volume for each oxide, which the added thickness mostly repeats.", "note": "This is one small glass. Its step scatters from glass to glass by 0.6 to 1.2 V, depending on the layer, so only the mean of many is a prediction. A state's shares are as our DFT code divides it among the atoms, and another division would give other shares.", "caution": "Some of these results are doubtful; see the notes after them.", "zero_of_the_shifts": "The blank only adds HfO₂ to HfO₂, which should shift nothing, yet its vacuum step lies 0.26 ± 0.05 V from that of the stack with no layer, for an unknown cause. So the zero of these shifts is unsure by about that much, and those from the blank were mostly more negative than the measured ones. This layer's mean shift is negative from the blank and positive from the stack with no layer, so the calculation doesn't show which way it moves a threshold.", "threshold_shift_of_all_cells_V": {"mean": -0.219, "standard_error": 0.072, "cells": 128, "mean_from_the_stack_with_no_layer": 0.046}, "r2SCAN": {"vacuum_step_hafnia_less_silica_eV": 1.396, "slab_gap_eV": 1.687, "highest_filled_state_shares": {"O": 0.95, "Si": 0.0, "Hf": 0.05, "Ho": 0.0, "Lu": 0.0}, "lowest_empty_state_shares": {"O": 0.5, "Si": 0.5, "Hf": 0.0, "Ho": 0.0, "Lu": 0.0}, "threshold_shift_V": -3.041, "largest_force_left_eV_per_angstrom": 0.119, "dopants": {"Ho": {"effective_coordination_number": 4.98, "oxygen_bond_angstrom": 2.236, "share_of_its_oxygens_on_Si": 0.5, "share_of_its_oxygens_on_Hf": 0.56}, "Lu": {"effective_coordination_number": 5.52, "oxygen_bond_angstrom": 2.219, "share_of_its_oxygens_on_Si": 0.45, "share_of_its_oxygens_on_Hf": 0.68}}, "Si_O_Si_bridges": 37, "oxygens_on_one_Si": 20, "O_O_bonds": 0}, "structure_from_the_learned_potentials": {"cell_angstrom": [10.5, 10.5, 29.0], "elements": "O Si Si O O Si Si O O Si O O Si O O O O O Si O O O O O O O O O Si O O Si O O O Si Si O O O Si O O O Si O O Si O O Si Si Si O Si O O O O Si O O Si Si Si O Si Si O O O O O O Hf O Hf Hf O O O O Hf Hf O Hf O O O O O O Hf Hf O O Hf Hf O O Hf O O Hf Hf O O O O Hf Hf O O Hf O O Hf O O O O O Hf O O Hf O Hf O Hf O O O O Hf O O O Hf O O O O Hf Ho O O Lu O O O Lu Ho Ho Lu O Lu O O O O O O Ho", "tags": "01110100000101101000111101010101000000001111011110100011100101011101100111221122212122111222121122112212222111121121112212121211122222121122112111111111111111111111", "positions_angstrom": [[0.079, 10.281, 7.652], [6.722, 4.134, 17.506], [8.146, 8.452, 10.46], [0.827, 3.482, 9.784], [1.404, 2.57, 7.449], [6.527, 3.181, 9.089], [5.028, 10.358, 7.017], [2.867, 2.865, 5.338], [10.083, 4.404, 7.672], [9.795, 4.608, 6.061], [2.537, 8.238, 8.421], [9.062, 9.072, 9.218], [1.362, 2.436, 5.827], [0.898, 8.053, 10.47], [4.843, 0.177, 11.155], [9.0, 10.304, 5.493], [10.017, 5.971, 11.45], [5.268, 10.115, 8.596], [1.043, 3.939, 8.248], [8.203, 4.44, 5.71], [6.973, 9.572, 10.553], [5.645, 6.331, 11.938], [10.458, 2.441, 12.097], [3.136, 6.869, 11.98], [4.459, 1.349, 6.713], [9.186, 8.512, 11.73], [0.972, 0.906, 5.437], [4.708, 8.132, 10.225], [0.024, 10.211, 6.015], [0.841, 7.626, 13.069], [4.045, 9.175, 6.484], [6.312, 7.118, 13.306], [6.815, 3.069, 7.493], [0.403, 8.743, 5.494], [2.076, 5.134, 7.854], [9.358, 0.05, 8.705], [3.682, 5.298, 8.076], [0.218, 3.483, 5.3], [10.279, 6.094, 5.611], [7.656, 1.917, 5.374], [4.387, 6.713, 10.937], [4.297, 0.838, 13.476], [8.503, 3.92, 13.104], [1.886, 1.28, 10.698], [0.621, 7.326, 6.234], [4.041, 5.615, 9.7], [7.733, 6.329, 13.402], [5.386, 9.605, 10.124], [0.11, 4.845, 15.032], [2.228, 7.192, 6.023], [2.456, 7.522, 13.327], [4.264, 2.882, 6.185], [7.805, 0.562, 6.239], [8.265, 0.832, 7.784], [9.063, 2.393, 12.994], [7.679, 3.859, 9.881], [7.642, 7.004, 10.148], [6.435, 10.212, 6.234], [4.238, 3.925, 7.442], [3.408, 10.328, 14.407], [4.31, 6.599, 7.322], [7.512, 10.396, 16.556], [3.308, 7.849, 7.032], [0.498, 2.048, 10.595], [1.043, 8.137, 8.933], [9.887, 1.108, 9.806], [7.058, 3.302, 5.922], [10.431, 7.457, 11.745], [2.951, 9.05, 13.516], [5.545, 3.432, 5.305], [0.199, 7.421, 7.818], [5.234, 2.697, 9.805], [9.566, 7.148, 20.049], [5.172, 4.252, 17.035], [4.234, 3.702, 22.174], [0.352, 3.704, 23.648], [5.647, 9.095, 19.664], [3.342, 7.321, 18.435], [5.649, 5.456, 21.691], [3.119, 5.451, 21.886], [2.793, 0.2, 23.697], [3.016, 3.807, 15.894], [6.897, 1.95, 23.274], [8.606, 6.849, 18.264], [8.371, 5.452, 21.886], [6.898, 8.95, 23.274], [1.813, 3.58, 19.576], [7.278, 5.368, 18.343], [5.236, 4.472, 14.297], [8.043, 7.2, 23.698], [5.602, 3.704, 23.646], [5.646, 1.954, 21.689], [0.751, 5.274, 19.68], [1.648, 8.949, 23.276], [2.88, 2.94, 13.336], [4.244, 1.715, 17.813], [1.648, 5.45, 23.277], [4.235, 7.202, 22.175], [1.876, 8.44, 17.536], [7.118, 8.365, 18.352], [1.648, 1.951, 23.274], [0.352, 0.204, 23.648], [6.902, 2.599, 18.042], [9.485, 3.701, 22.174], [9.484, 7.203, 22.174], [0.351, 7.206, 23.65], [0.397, 1.955, 21.691], [9.418, 1.45, 17.726], [9.708, 0.136, 20.01], [8.682, 5.179, 14.837], [3.166, 3.489, 18.043], [3.12, 8.95, 21.886], [8.881, 6.738, 16.13], [4.255, 5.561, 15.562], [8.043, 0.2, 23.697], [1.736, 7.157, 19.829], [8.017, 1.788, 16.08], [4.443, 3.504, 19.793], [2.793, 7.198, 23.699], [3.12, 1.953, 21.885], [6.561, 1.673, 14.754], [8.37, 8.952, 21.886], [5.49, 1.846, 19.483], [2.794, 3.7, 23.7], [4.529, 7.4, 20.039], [9.484, 0.202, 22.173], [1.586, 0.125, 19.217], [8.464, 10.25, 18.375], [6.921, 0.25, 19.536], [4.233, 0.202, 22.173], [5.601, 0.206, 23.647], [0.399, 5.456, 21.692], [8.37, 1.952, 21.884], [5.601, 7.205, 23.65], [0.635, 8.868, 19.532], [0.398, 8.955, 21.69], [2.261, 0.694, 15.182], [4.434, 0.218, 20.107], [6.898, 5.45, 23.276], [5.648, 8.954, 21.691], [4.444, 9.172, 18.059], [9.851, 3.668, 19.997], [8.044, 3.7, 23.699], [0.37, 1.956, 19.284], [6.419, 0.248, 12.897], [7.724, 3.958, 16.145], [2.481, 5.555, 17.773], [2.791, 0.139, 17.412], [9.483, 2.037, 14.587], [2.622, 6.648, 14.695], [10.292, 5.686, 17.99], [4.589, 2.626, 14.852], [1.338, 2.817, 14.846], [0.801, 6.573, 16.313], [8.038, 5.312, 11.375], [6.527, 8.678, 13.105], [5.831, 8.609, 16.396], [4.359, 9.876, 15.619], [1.584, 2.186, 17.529], [9.755, 8.718, 18.026], [8.083, 1.369, 12.308], [4.744, 6.868, 17.038], [5.5, 7.066, 14.7], [3.658, 2.01, 11.518]]}, "structure_after_r2SCAN": {"cell_angstrom": [10.5, 10.5, 29.0], "elements": "O Si Si O O Si Si O O Si O O Si O O O O O Si O O O O O O O O O Si O O Si O O O Si Si O O O Si O O O Si O O Si O O Si Si Si O Si O O O O Si O O Si Si Si O Si Si O O O O O O Hf O Hf Hf O O O O Hf Hf O Hf O O O O O O Hf Hf O O Hf Hf O O Hf O O Hf Hf O O O O Hf Hf O O Hf O O Hf O O O O O Hf O O Hf O Hf O Hf O O O O Hf O O O Hf O O O O Hf Ho O O Lu O O O Lu Ho Ho Lu O Lu O O O O O O Ho", "tags": "01110100000101101000111101010101000000001111011110100011100101011101100111221122212122111222121122112212222111121121112212121211122222121122112111111111111111111111", "positions_angstrom": [[0.079, 10.281, 7.652], [6.713, 3.799, 17.205], [8.148, 8.277, 10.317], [0.85, 3.454, 9.773], [1.404, 2.57, 7.449], [6.587, 3.052, 9.09], [5.028, 10.358, 7.017], [2.867, 2.865, 5.338], [10.083, 4.404, 7.672], [9.795, 4.608, 6.061], [2.537, 8.238, 8.421], [9.042, 9.063, 9.163], [1.362, 2.436, 5.827], [0.909, 8.135, 10.462], [4.897, 0.066, 11.103], [9.0, 10.304, 5.493], [10.166, 5.881, 11.173], [5.268, 10.115, 8.596], [1.043, 3.939, 8.248], [8.203, 4.44, 5.71], [6.923, 9.312, 10.51], [5.699, 6.282, 11.739], [10.544, 2.23, 12.032], [3.089, 6.624, 11.838], [4.459, 1.349, 6.713], [9.128, 8.306, 11.629], [0.972, 0.906, 5.437], [4.608, 8.048, 10.128], [0.024, 10.211, 6.015], [0.802, 7.456, 12.994], [4.045, 9.175, 6.484], [6.385, 6.921, 13.141], [6.815, 3.069, 7.493], [0.403, 8.743, 5.494], [2.076, 5.134, 7.854], [9.358, 0.05, 8.705], [3.682, 5.298, 8.076], [0.218, 3.483, 5.3], [10.279, 6.094, 5.611], [7.656, 1.917, 5.374], [4.375, 6.615, 10.853], [4.308, 0.636, 13.321], [8.527, 3.679, 12.823], [1.982, 1.203, 10.482], [0.621, 7.326, 6.234], [4.067, 5.511, 9.654], [7.791, 6.101, 13.16], [5.362, 9.479, 10.073], [0.133, 4.586, 14.755], [2.228, 7.192, 6.023], [2.432, 7.313, 13.171], [4.264, 2.882, 6.185], [7.805, 0.562, 6.239], [8.265, 0.832, 7.784], [9.077, 2.145, 12.802], [7.823, 3.608, 9.832], [7.74, 6.828, 9.88], [6.435, 10.212, 6.234], [4.238, 3.925, 7.442], [3.4, 10.069, 14.149], [4.31, 6.599, 7.322], [7.533, 10.048, 16.212], [3.308, 7.849, 7.032], [0.597, 1.973, 10.522], [1.049, 8.142, 8.928], [9.926, 1.095, 9.762], [7.058, 3.302, 5.922], [10.448, 7.359, 11.634], [2.958, 8.837, 13.187], [5.545, 3.432, 5.305], [0.199, 7.421, 7.818], [5.272, 2.62, 9.781], [9.58, 6.717, 19.682], [5.176, 3.876, 16.696], [4.227, 3.28, 21.798], [0.345, 3.282, 23.272], [5.665, 8.705, 19.308], [3.377, 6.958, 18.074], [5.642, 5.035, 21.315], [3.112, 5.03, 21.51], [2.786, -0.222, 23.32], [2.971, 3.475, 15.635], [6.89, 1.529, 22.898], [8.597, 6.454, 17.939], [8.364, 5.03, 21.51], [6.891, 8.528, 22.898], [1.813, 3.244, 19.261], [7.244, 5.004, 18.086], [5.132, 4.117, 13.998], [8.036, 6.778, 23.322], [5.596, 3.283, 23.27], [5.639, 1.532, 21.313], [0.719, 4.907, 19.325], [1.642, 8.527, 22.9], [2.774, 2.648, 13.146], [4.276, 1.383, 17.382], [1.641, 5.028, 22.901], [4.228, 6.78, 21.799], [1.907, 8.1, 17.182], [7.16, 7.994, 18.01], [1.641, 1.529, 22.898], [0.345, -0.218, 23.272], [6.92, 2.251, 17.706], [9.478, 3.28, 21.798], [9.477, 6.781, 21.798], [0.344, 6.784, 23.274], [0.39, 1.533, 21.315], [9.44, 1.05, 17.408], [9.712, -0.301, 19.639], [8.719, 4.872, 14.595], [3.156, 3.137, 17.742], [3.114, 8.529, 21.51], [8.833, 6.451, 15.82], [4.203, 5.232, 15.303], [8.036, -0.222, 23.321], [1.747, 6.763, 19.446], [8.033, 1.478, 15.9], [4.448, 3.091, 19.432], [2.786, 6.776, 23.323], [3.113, 1.531, 21.509], [6.585, 1.418, 14.539], [8.363, 8.53, 21.51], [5.498, 1.435, 19.123], [2.787, 3.279, 23.324], [4.545, 7.008, 19.667], [9.477, -0.22, 21.797], [1.611, -0.264, 18.908], [8.491, 9.81, 18.022], [6.932, -0.131, 19.143], [4.226, -0.22, 21.797], [5.594, -0.216, 23.271], [0.392, 5.034, 21.316], [8.363, 1.531, 21.508], [5.594, 6.783, 23.274], [0.665, 8.488, 19.19], [0.391, 8.533, 21.314], [2.225, 0.372, 14.925], [4.435, -0.18, 19.714], [6.892, 5.028, 22.9], [5.642, 8.533, 21.315], [4.478, 8.798, 17.699], [9.835, 3.258, 19.605], [8.037, 3.278, 23.323], [0.375, 1.574, 18.971], [6.455, 0.05, 12.811], [7.74, 3.668, 15.875], [2.518, 5.228, 17.365], [2.811, -0.229, 17.11], [9.466, 1.808, 14.388], [2.606, 6.441, 14.517], [10.282, 5.302, 17.609], [4.602, 2.3, 14.775], [1.301, 2.516, 14.64], [0.77, 6.358, 16.052], [8.204, 5.17, 11.183], [6.629, 8.5, 13.184], [5.877, 8.273, 16.041], [4.351, 9.523, 15.309], [1.587, 1.818, 17.233], [9.807, 8.286, 17.652], [8.132, 1.1, 12.089], [4.833, 6.494, 16.746], [5.472, 6.708, 14.43], [3.712, 1.887, 11.441]]}, "notes_on_the_results": {"known_limit": "Where our DFT code holds a lanthanide's 4f shell in the core, it uses pslibrary's PAW files with an added f projector. That projector was set by agreement with VASP, so a repeat in VASP isn't wholly independent. "}, "run_times": ["melt and quench of 2 cells with the learned potential PET-MAD, 64 runs (164 atoms): 3,390 to 8,119 s each on 4 vCPUs (AMD EPYC).", "r²SCAN relaxation in our DFT code, 128 runs (164 atoms): 139 to 1,400 s each on 16 vCPUs (AMD EPYC, Intel Xeon).", "HSE06 single point in our DFT code, 4 runs (164 atoms): 642 to 1,086 s each on 16 vCPUs (AMD EPYC, Intel Xeon)."]}